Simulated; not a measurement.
{"film": "amorphous Ga₂O₃", "defect": "an added water molecule", "series": "Water molecules in amorphous Ga₂O₃, from site to site", "method": "Plane-wave PAW DFT in our DFT code, at the one k-point (¼, ¼, ¼) and at the film's own fixed lattice. r²SCAN found the structures, with the middle of a smooth cutoff at 330 eV in the searches and then at 540 eV. HSE06, DD-PBE0 and HISS are single points at those structures, at 510 eV. DD-PBE0 has 1/ε∞ = 0.307 of exact exchange, by the film's calculated ε∞, and HISS is a double range-separated hybrid. An even number of electrons was relaxed without spin, and then tested for a lower magnetic state in r²SCAN, but not in the hybrids. \"HSE06, relaxed\" is no single point, but has each structure converged again in HSE06. At each charge DFT relaxed starting structures about the site. Where a first round of those gave a form of the wanted sort, with an even number of electrons, a learned potential proposed more. The lowest form of that sort was taken, which needn't be the lowest in the cell. Where hops were searched, it then settled, step by step, into any lower minimum that it reaches with its charge kept, either over less than 0.2 eV or, if that minimum is no hop away, by a way no higher than its lowest hop. The film wasn't annealed about it. Only the neutral molecule was searched, whole or split into two hydroxyls. For those, each H in turn was also tried on every O within 6 Å of the chosen one, so they needn't be neighbours. The first starts lay within about 3.5 Å of the chosen O, and were followed wherever they relaxed to. No dispersion correction was added, which would lower a molecule's energy in the film. Its turning and rattling are treated as harmonic vibrations, which is crude in a wide void. A formation energy counts from the free molecule at rest. The edges are from a 2×2×2 mesh through Γ. Electrons that spread over more than a quarter of the atoms are the band's, and give no value. Atoms' charges and spins, lengths and harmonic wavenumbers are r²SCAN's, the last with all but the defect's own atoms held. A free energy adds the ideal gases, those atoms' modes and an O₂'s spin states, less the chosen O's three modes for each O of the film that those atoms include or replace, and no other change in the film's vibrations or edges. To see whether the glass itself had relaxed, each of r²SCAN's forms was undone and relaxed, which can miss a gain. A form one hop away wasn't, and may include one. It's the end of a hop that was recorded, and others may end lower. In, Ga and Zn count as bonded to O, F or N within 2.65, 2.35 and 2.5 Å, and to Cl within 0.35 more. Two anions are bonded within 2.1 Å, or 2.3 with Cl. A metal's count of O leaves out an added O₂. Its bond to O is broken or made if it passes that length by 0.15 Å on both sides. Coordinates are in Å from the middle of the defect's anions, or from the O that has most of a lone hole, as are a form's distances to the chosen site and to other forms. The film's change leaves out any atom that is added or taken out, with its bonds.", "film's_making": "The film is modelled by 8 cubic, periodic and stoichiometric cells of 180 atoms, with no surface and no hydrogen of their own. A learned potential cooled each from a melt, at 10 K/ps from 1,900 to 700 K, at no pressure. r²SCAN relaxed the cells to zero pressure, though a cube keeps a shear stress of about 1 GPa, and aged them: it put a vacancy (neutral, and +2) or a proton at each O, or a hydride beside each metal atom, relaxed, undid that and relaxed again, and kept any form that was over 0.04 eV lower with no O–O or metal–metal bond. A wider search can still find lower ones. A sputtered or ALD film isn't made so, and its structure may differ.", "known_errors": "At 30 sites of ten such defects in three compositions, r²SCAN's search was repeated with up to twice the starts and other random shakes. Of their 55 forms, 51 kept their energy within 0.05 eV. The other four differed by 0.3 to 0.5 eV (20 to 35% of r²SCAN's mean gap), two each way, so a search can miss a lower form. In cells four times as large, relaxed again in r²SCAN at the lower cutoff and with no new search, 55 formation energies moved by 0.13 eV, and 39 levels by 0.12 (root mean squares; both about 9% of that gap). Those of charged added O, of two holes and of two trapped electrons moved by up to 0.5. At the same structures, 16 r²SCAN levels differed in VASP by 0.04 eV, and 47 formation energies by 0.08 (root mean squares; 3 and 6% of that gap).", "lab_check": "No energy or level of this defect in an amorphous film was compared with a measurement, so those and their trends with composition are unchecked. In crystals, the enthalpies of making Zn(OH)₂, GaOOH and In(OH)₃ from their metals' oxides and water vapour were compared with measured ones, at 298 K and with r²SCAN's harmonic modes. HSE06's were 20% off (0.14 eV for each H₂O; a root mean square), within our bar of 0.2 eV, DD-PBE0's 19%, HISS's 18% and r²SCAN's 6%. HSE06's changes between metals were off by 97% of the measured changes (0.2 eV), which misses our bar of 50%, mostly as it binds GaOOH's water too weakly. The other hybrids' were about as far off, and r²SCAN's by 25%.", "cell": {"atoms": "Ga72 O108", "side_Å": 12.96, "film's_density_g/cm³": 5.26}, "site": "cell 8, site 104, an O that was chosen beside its cell's widest void", "cell's_gap_eV": {"r²SCAN": 2.52, "HSE06": 3.67, "DD-PBE0": 4.97, "HISS": 4.71, "HSE06, relaxed": 3.71}, "charges": [{"charge": "0", "starting_structures": "188", "it_is": "two hydroxyls", "its_anions": [{"atom": "O", "its_metals_(and_how_many_O_each_has)": "Ga at 1.93 Å (4 O), Ga at 2.07 Å (5 O), Ga at 2.23 Å (6 O)", "Bader_charge_e": -1.27}, {"atom": "O", "its_metals_(and_how_many_O_each_has)": "Ga at 1.98 Å (5 O), Ga at 2.05 Å (5 O)", "Bader_charge_e": -1.26}], "hydrogen": [{"nearest_O_Å": 0.964, "next_O_Å": 2.33, "between_those_O_Å": 2.65, "nearest_O's_metals": "Ga at 1.98 Å (5 O), Ga at 2.05 Å (5 O)", "other_H_Å": 2.199, "Bader_charge_e": 0.57}, {"nearest_O_Å": 0.964, "next_O_Å": 2.67, "between_those_O_Å": 2.68, "nearest_O's_metals": "Ga at 1.93 Å (4 O), Ga at 2.07 Å (5 O), Ga at 2.23 Å (6 O)", "other_H_Å": 2.199, "Bader_charge_e": 0.59}], "from_the_chosen_site_Å": 3.17, "film's_change": {"furthest_move": "O by 0.77 Å", "move_over_0.5_Å": "1 O and 1 Ga", "bonds_made": "1 Ga–O"}, "its_own_atoms'_wavenumbers_cm⁻¹": [3792, 3761, 970, 838, 588, 577, 491, 433, 403, 340, 262, 239], "formation_energy_eV": {"r²SCAN": -1.09, "HSE06": -0.7, "DD-PBE0": -0.74, "HISS": -0.76, "HSE06, relaxed": -0.7}, "to_add_for_a_free_energy_eV": {"against": "0.01 bar of H₂O", "100 °C": 0.84}, "lowest_form_of_the_other_sort": {"it_is": "a whole molecule", "its_anions": [{"atom": "O", "its_metals_(and_how_many_O_each_has)": "Ga at 2.18 Å (6 O)", "Bader_charge_e": -1.28}], "hydrogen": [{"nearest_O_Å": 0.999, "next_O_Å": 1.68, "between_those_O_Å": 2.65, "nearest_O's_metals": "Ga at 2.18 Å (6 O)", "other_H_Å": 1.59, "Bader_charge_e": 0.64}, {"nearest_O_Å": 0.981, "next_O_Å": 1.76, "between_those_O_Å": 2.71, "nearest_O's_metals": "Ga at 2.18 Å (6 O)", "other_H_Å": 1.59, "Bader_charge_e": 0.63}], "from_the_chosen_site_Å": 2.72, "film's_change": {"furthest_move": "O by 0.78 Å", "move_over_0.5_Å": "1 O", "bonds_made": "1 Ga–O"}, "atoms_within_3.5_Å_xyz": "O 0.00 0.00 0.00; H 0.75 0.35 -0.53; H 0.31 -0.85 0.42; Ga -0.95 0.98 1.70; Ga -2.54 -0.32 -0.48; O 0.63 -2.03 1.57; O -1.89 -0.70 1.73; O 1.71 0.91 -1.89; O -2.33 1.38 0.30; O -1.65 -1.89 -1.12; O 0.71 0.62 2.62; O 0.01 2.62 1.35; O 1.16 -1.87 -2.25; Ga 0.28 1.69 -2.79; Ga -0.63 -2.08 -2.64; Ga 1.36 -1.02 2.99", "its_own_atoms'_wavenumbers_cm⁻¹": [3392, 3059, 1666, 944, 770, 713, 312, 273, 250], "formation_energy_eV": {"r²SCAN": -0.8, "HSE06": -0.45, "DD-PBE0": -0.46, "HISS": -0.46, "HSE06, relaxed": -0.45}, "to_add_for_a_free_energy_eV": {"against": "0.01 bar of H₂O", "100 °C": 0.86}}}], "two_hydroxyls_over_the_whole_molecule_eV": {"r²SCAN": -0.29, "HSE06": -0.25, "DD-PBE0": -0.28, "HISS": -0.3, "HSE06, relaxed": -0.25}, "note_on_the_runs": "A run of rough relaxations has up to four, with the time of all and the steps of the longest.", "run_times": ["rough r²SCAN relaxations of a search, in our DFT code, 50 runs (180 to 183 atoms): 200 to 2,741 s each on 4 vCPUs (AMD EPYC, Intel Xeon).", "relaxations with a learned potential, and not DFT (183 atoms): 6 s on one shared H100.", "r²SCAN relaxation and single point, in our DFT code, 3 runs (180 to 183 atoms): 177 to 406 s each on 8 vCPUs (AMD EPYC, Intel Xeon).", "single points in HSE06, DD-PBE0, HISS, with the search for lower states, in our DFT code (183 atoms): 64 s on one H100.", "HSE06 relaxation and single point, in our DFT code, 2 runs (183 atoms): 26 to 29 s each on one H100.", "r²SCAN force constants by finite differences, in our DFT code, 3 runs (180 to 183 atoms): 192 to 1,546 s each on 8 vCPUs (AMD EPYC, Intel Xeon).", "single points in HSE06, DD-PBE0, HISS, with the search for lower states, in our DFT code (183 atoms): 838 s on 16 vCPUs (AMD EPYC 9R45).", "the molecule H₂O in each method, with its modes, in our DFT code (3 atoms): 365 s on 8 vCPUs (Intel Xeon).", "rough r²SCAN relaxations of a search, in our DFT code (180 atoms): 46 s on 8 vCPUs (AMD EPYC).", "single points in HSE06, DD-PBE0, HISS, with the search for lower states, in our DFT code (180 atoms): 50 s on one H200.", "HSE06 relaxation and single point, in our DFT code (180 atoms): 30 s on one H200.", "single points in r²SCAN, HSE06, DD-PBE0, HISS, with the search for lower states, in our DFT code (180 atoms): 123 s on one H200.", "single points in HSE06, with the search for lower states, in our DFT code (180 atoms): 40 s on one H200."]}